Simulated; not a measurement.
{"formula": "La3Fe2Si4", "space_group": "C2/m", "property": "relaxed structure and formation energy", "method": {"name": "r²SCAN", "program": "dft", "known_error": "On magnetic metals in our tests, it missed measured formation enthalpies by 0.08 eV per atom and volumes by 2% on average. Its competing phases and elements may have used any of our builds. Put on one zero, their energies agreed within 0.13 meV per atom in nine of ten, but about one magnetic run in fifty ended in another state."}, "notes": ["A learned potential took the relaxation's first steps, and DFT finished it. No distortion of lower symmetry was looked for, except any that an order of spins or orbitals brings, so the crystal may be unstable against one.", "The hull is built from a list of measured and predicted phases of these elements, in the same method. Most of those were relaxed by a learned potential and then loosely by DFT, which in a few left the potential's cell as it was.", "In our tests the cohesive energies of 22 transition metals missed by 0.4 eV per atom on average, and a compound carries its elements' errors in proportion.", "The states at the Fermi level are averaged over about 0.1 eV.", "A label such as La1 counts that element's sites, in the structure's order.", "The formation energy is relative to double hcp La, ferromagnetic bcc Fe and diamond Si.", "Our list of phases has no other structure of this formula, so none was compared.", "r²SCAN puts the magnetic metals Cr, Fe and Co too low in energy beside many of their compounds, so one that has been made can seem unstable, most of all where that element is among its competing phases. In our tests, the formation energies of CoSb, Co₂P, Zr₂Co, HfCo₂, FeGe, FeSi and Cr₃Si lay about 0.1 to 0.2 eV per atom above measured ones, but those of Pt's alloys with Cr or Fe (CrPt₃, FePt, FePt₃ and Fe₃Pt) lay about as far below.", "r²SCAN can give a metal moments that are too large, or that the real one lacks, and can choose the wrong order."], "structure": {"cell": {"a": 11.708, "b": 4.122, "c": 8.369, "beta": 109.48}, "sites": [["La", "2a", 0, 0, 0], ["La", "4i", 0.3915, 0, 0.3173], ["Fe", "4i", 0.2971, 0, 0.6471], ["Si", "4i", 0.1224, 0, 0.399], ["Si", "4i", 0.2774, 0, 0.9288]], "relaxed_in": "r²SCAN", "before_relaxation": {"source": "a guess, made by putting other elements into a structure that a learned potential had relaxed, and scaling its cell", "space_group": "C2/m", "cell": {"a": 11.151, "b": 4.195, "c": 8.131, "beta": 107.63}, "sites": [["La", "2a", 0, 0, 0], ["La", "4i", 0.386, 0, 0.3107], ["Fe", "4i", 0.3043, 0, 0.6359], ["Si", "4i", 0.1162, 0, 0.3986], ["Si", "4i", 0.2862, 0, 0.9168]]}}, "values": {"formation_energy_eV_per_atom": -0.567, "energy_above_hull_meV_per_atom": 78, "cohesive_energy_eV_per_atom": 4.99, "band_gap_eV": 0.0, "states_at_fermi_level_per_eV_per_atom": 0.42, "unenhanced_sommerfeld_coefficient_mJ_per_K2_per_mol_of_atoms": 1.0, "density_g_per_cm3": 5.59, "volume_Å3_per_atom": 21.16, "magnetic_order": "antiferromagnetic", "kind_of_order_is_decided_in_this_method": true, "net_moment_μB_per_formula_unit": 0.0, "dimensions_of_bonding": 3, "is_polar": false, "nearest_neighbours_Å": {"Fe–Si": 2.35, "La–Si": 3.08}, "neighbours": {"La1": "8 Si (2 at 3.16, 4 at 3.22 and 2 at 3.49 Å), 4 Fe at 3.73 Å and 4 La at 3.89 Å", "La2": "8 Si at 3.08 to 3.44 Å, 4 Fe (2 at 3.11, 1 at 3.30 and 1 at 3.56 Å) and 3 La (1 at 3.26 and 2 at 3.89 Å)", "Fe": "4 Si (2 at 2.35, 1 at 2.38 and 1 at 2.44 Å), 4 La (2 at 3.11, 1 at 3.30 and 1 at 3.56 Å) and 2 Fe at 3.12 Å", "Si1": "3 Fe (2 at 2.35 and 1 at 2.38 Å) and 6 La at 3.16 to 3.44 Å", "Si2": "1 Fe at 2.44 Å, 2 Si at 2.57 Å and 6 La at 3.08 to 3.49 Å"}, "lowest_mixture_of_other_formulas": [{"formula": "LaFe3Si2", "space_group": "P6_3/mmc", "share_of_atoms": 0.444, "formation_energy_eV_per_atom": -0.456, "structure_is_from": "Alexandria"}, {"formula": "LaSi", "space_group": "Cmcm", "share_of_atoms": 0.296, "formation_energy_eV_per_atom": -0.809, "structure_is_from": "the Materials Project"}, {"formula": "La3Si4", "space_group": "Immm", "share_of_atoms": 0.259, "formation_energy_eV_per_atom": -0.783, "structure_is_from": "Alexandria"}], "energy_above_that_mixture_meV_per_atom": 78}, "run_times": {"relaxation_and_ground_state": ["The learned potential PET-OMat, first guess at the structure, which DFT may not use (9 atoms): 8 s on 4 vCPUs (AMD EPYC).", "r²SCAN single point, 2 runs (9 atoms): 16 s (60 k-points, spin-polarised) and 19 s (240 k-points, light settings) on 4 vCPUs (AMD EPYC).", "r²SCAN single point, 33 runs (spin-polarised): from 8 s (9 atoms, 240 k-points, light settings) to 91 s (18 atoms, 288 k-points) on 16 vCPUs, summing to 12 min.", "r²SCAN relaxation, 6 runs (spin-polarised): from 34 s (9 atoms, 240 k-points, 7 steps) to 59 s (18 atoms, 120 k-points, 6 steps) on 16 vCPUs (AMD EPYC), summing to 4.2 min.", "r²SCAN single point with band energies (18 atoms, 288 k-points, bands at 190 k-points, spin-polarised): 77 s on 16 vCPUs (AMD EPYC).", "Together these used 4.7 vCPU-hours."]}}